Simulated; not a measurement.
{"formula": "CsCd4As3", "space_group": "P4/mmm", "property": "band gap", "method": {"name": "HSE06, without phonons or spin–orbit coupling, but for the values that name the coupling", "program": "dft"}, "notes": ["In our tests on 16 gaps under 4 eV, HSE06 with the coupling was 0.2 eV narrower than measured on average, and it can be 1 eV narrower in an ionic crystal."], "values": {"band_gap_eV": 0.84, "gap_type": "direct", "valence_top_at": "Γ", "conduction_bottom_at": "Γ", "least_direct_gap_eV": 0.84, "band_gap_with_spin_orbit_eV": 0.76}, "structure": {"cell": {"a": 4.498, "c": 10.788}, "sites": [["Cs", "1a", 0, 0, 0], ["Cd", "4i", 0, 0.5, 0.3365], ["As", "1b", 0, 0, 0.5], ["As", "2h", 0.5, 0.5, 0.1981]], "relaxed_in": "r²SCAN+rVV10", "starting_structure": "a measured one from the Crystallography Open Database"}, "ground_state": {"method": "r²SCAN+rVV10", "program": "dft", "energy_above_hull_meV_per_atom": 0, "band_gap_eV": 0.61, "magnetic_order": "none"}, "notes_on_the_results": {"notes": ["The gap with spin–orbit coupling is HSE06's, less the 0.08 eV that the coupling takes from the gap in r²SCAN on this structure.", "The remaining notes are on the crystal's structure and ground state.", "An estimate puts this formula's other structure higher. It rests on a stored DFT result in the DFT code's r²SCAN, shifted by a fit to the scale of the DFT code's r²SCAN+rVV10. Only the shift depends on a structure that a learned potential relaxed."], "on_the_method": {"known_error": "In our tests on 27 semiconductors to which it gave under 1 eV, HSE06 missed the measured gap by 0.2 eV on average."}}, "run_times": {"this_property": ["HSE06 single point with band energies (8 atoms, 72 k-points, bands at 1 k-point): 30 s on 16 vCPUs (AMD EPYC).", "r²SCAN single point, 2 runs (8 atoms): 7 s (75 k-points) and 10 s (196 k-points) on 4 vCPUs (AMD EPYC).", "r²SCAN single point with band energies, 2 runs (8 atoms, 100 k-points): 9 s (bands at 3 k-points) and 19 s (bands at 72 k-points) on 4 vCPUs (AMD EPYC).", "r²SCAN+SOC single point with band energies (8 atoms, 72 k-points, with a search for the band edges over many further k-points): 14 s on 16 vCPUs (AMD EPYC).", "Together these used 15 vCPU-minutes.", "Of these, the runs added for a study of the band edges with spin–orbit coupling (methods run: r²SCAN, r²SCAN+SOC) used 6.7 vCPU-minutes.", "A calculation may also rest on runs that weren't added for it."]}}